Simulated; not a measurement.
{"material": "amorphous SiO₂/largely crystalline HfO₂ with an oxide layer of 75% Tb and 25% Y", "family": "dipole layers between amorphous silica and largely crystalline hafnia", "design": {"dopant": "Tb", "codopant": "Y", "share": 25}, "added_cations_1e14_per_cm2": {"Tb": 5.44, "Y": 1.81}, "method": "Learned potentials made this structure. NEP89 quenched the two films, and PET-MAD relaxed them, and then, with every mass set to 25 u, melted the middle of the stack at 5000 K, held it at 3200 K for 4.5 ps, cooled it to 1400 K in 9 ps and then to 100 K, and relaxed it. r²SCAN in our DFT code at 500 eV (PAW, Γ point, dipole correction) then relaxed it for up to 12 steps, towards 0.12 eV/Å. Atoms tagged 0 stayed where the potentials put them, and those tagged 2 moved as one body. The undoped stacks' and crystalline oxides' values were calculated beforehand in our DFT code, with the same PAW files. A threshold shift is the vacuum step of a blank, which is the same stack with a layer of HfO₂, less this stack's. The learned potential is poor for open 4f shells, so it melted Y in place of Tb, and only the DFT relaxation tells the two apart. There Tb is trivalent, with its 4f electrons held in the core, so their levels are left out of the gap.", "check_against_measurements": "This method missed its check: for six elements, differences between mean shifts were 0.32 V off, where 0.25 was allowed and predicting no change gives 0.44. That supports a large change's direction, and not its size. The other quantities are unchecked. No measured shift was compared for Tb. Measured with Y alone, in other stacks: −0.14 V for 0.1 nm of its oxide, and −0.22 V for 0.7 nm (Zheng et al., IEEE Transactions on Electron Devices, 2022).", "limits": "There is no silicon channel, gate metal or fixed charge, and the layer was put at the interface by hand. The potentials have no explicit long-range electrostatics. PET-MAD's energies favour large dipoles more than r²SCAN's do, so it probably exaggerates differences between layers. The slab's free faces can set its gap. The melt's height is fixed by an assumed volume for each oxide, which the added thickness mostly repeats.", "note": "This is one small glass. Its step scatters from glass to glass by 0.6 to 1.2 V, depending on the layer, so only the mean of many is a prediction. A state's shares are as our DFT code divides it among the atoms, and another division would give other shares.", "caution": "Some of these results are doubtful; see the notes after them.", "zero_of_the_shifts": "The blank only adds HfO₂ to HfO₂, which should shift nothing, yet its vacuum step lies 0.26 ± 0.05 V from that of the stack with no layer, for an unknown cause. So the zero of these shifts is unsure by about that much, and those from the blank were mostly more negative than the measured ones.", "threshold_shift_of_all_cells_V": {"mean": -0.45, "standard_error": 0.07, "cells": 126, "mean_from_the_stack_with_no_layer": -0.193}, "r2SCAN": {"vacuum_step_hafnia_less_silica_eV": -1.035, "slab_gap_eV": 4.038, "highest_filled_state_shares": {"O": 0.95, "Si": 0.0, "Hf": 0.04, "Tb": 0.01, "Y": 0.0}, "lowest_empty_state_shares": {"O": 0.44, "Si": 0.02, "Hf": 0.08, "Tb": 0.44, "Y": 0.01}, "threshold_shift_V": -0.136, "largest_force_left_eV_per_angstrom": 1.93, "dopants": {"Tb": {"effective_coordination_number": 5.36, "oxygen_bond_angstrom": 2.262, "share_of_its_oxygens_on_Si": 0.39, "share_of_its_oxygens_on_Hf": 0.79}, "Y": {"effective_coordination_number": 5.19, "oxygen_bond_angstrom": 2.275, "share_of_its_oxygens_on_Si": 0.46, "share_of_its_oxygens_on_Hf": 0.92}}, "Si_O_Si_bridges": 40, "oxygens_on_one_Si": 16, "O_O_bonds": 0}, "structure_from_the_learned_potentials": {"cell_angstrom": [10.5, 10.5, 29.0], "elements": "O O O O O Si Si O O O O O O O Si O O Si O O O Si Si Si Si O O Si O O O Si O Si O O O O O O O Si O O O Si O Si O O Si Si O O Si O Si O O Si Si O O O Si O Si O O Si O Si Hf Hf Hf Hf Hf O O O O Hf O O Hf O Hf Hf Hf O O O O Hf O Hf O O O O O O O O O O O O O O O Hf Hf O Hf O Hf O O O Hf O Hf O O O O Hf O Hf O Hf Hf Hf O O O O O O O O O Hf Tb O O O O Tb O O Y O O Y O Tb Tb Tb O Tb O O", "tags": "11101111001111100001111010001011000001101101100001000001001011000110000121212121212221212211122211122221221121121221221211112211111121221221221111111111111111111111", "positions_angstrom": [[5.489, 6.135, 11.785], [10.389, 6.286, 15.604], [2.316, 4.581, 9.971], [6.349, 4.383, 5.739], [6.917, 8.98, 9.27], [4.029, 5.078, 15.494], [1.073, 5.251, 15.998], [5.098, 5.957, 16.258], [3.03, 7.819, 6.092], [0.044, 4.913, 8.47], [10.407, 0.265, 9.972], [9.947, 3.351, 12.537], [7.894, 10.119, 11.602], [8.023, 5.135, 11.422], [4.846, 6.756, 13.168], [4.617, 9.996, 6.26], [5.6, 1.878, 5.746], [1.66, 4.864, 8.526], [2.139, 3.711, 7.494], [1.124, 4.922, 17.633], [7.525, 7.669, 11.53], [2.688, 3.189, 10.732], [2.602, 9.863, 8.877], [7.954, 4.515, 6.004], [6.892, 6.238, 10.972], [3.749, 8.804, 8.44], [10.024, 2.492, 7.425], [2.183, 3.877, 5.873], [4.087, 2.555, 10.116], [4.959, 3.397, 7.819], [4.227, 5.437, 13.909], [8.679, 3.563, 11.431], [3.728, 3.622, 5.443], [8.817, 10.15, 6.14], [9.662, 0.844, 5.408], [1.021, 2.878, 5.278], [1.15, 9.013, 8.438], [9.418, 10.262, 16.531], [6.613, 6.43, 9.379], [2.187, 6.271, 7.931], [1.507, 2.151, 10.325], [10.207, 1.192, 16.542], [5.723, 0.973, 8.218], [9.377, 8.498, 9.864], [3.146, 0.865, 8.333], [6.803, 7.678, 8.29], [1.872, 5.429, 5.464], [10.202, 9.527, 8.922], [5.679, 7.827, 7.121], [2.895, 1.388, 14.418], [5.149, 3.364, 6.191], [10.038, 2.383, 5.797], [9.385, 9.998, 7.641], [8.171, 4.303, 7.619], [5.798, 0.552, 6.636], [2.55, 3.334, 12.327], [9.48, 3.697, 8.367], [8.848, 3.365, 5.257], [1.099, 0.674, 12.511], [4.233, 8.568, 6.926], [7.955, 8.936, 10.539], [9.119, 3.26, 9.888], [7.244, 10.468, 6.256], [8.555, 5.945, 5.487], [9.135, 7.288, 6.206], [6.306, 0.786, 14.624], [4.44, 1.963, 8.632], [8.223, 7.359, 7.565], [0.26, 7.228, 6.384], [1.817, 6.752, 6.419], [8.934, 8.699, 5.405], [1.171, 0.678, 10.885], [0.941, 1.354, 23.306], [5.175, 4.852, 19.661], [3.536, 3.105, 22.222], [0.009, 8.313, 19.574], [8.784, 6.604, 22.198], [1.059, 10.149, 19.436], [2.419, 4.853, 21.926], [7.648, 6.964, 16.397], [7.664, 4.855, 21.914], [1.168, 2.602, 13.568], [4.906, 3.109, 23.695], [7.348, 10.099, 23.732], [6.2, 1.353, 23.318], [9.121, 10.181, 20.032], [3.536, 6.606, 22.219], [7.697, 3.195, 18.497], [8.782, 10.104, 22.197], [2.093, 3.102, 23.743], [4.076, 9.864, 15.69], [1.104, 6.498, 19.787], [1.232, 9.188, 15.395], [6.201, 4.854, 23.315], [10.151, 3.104, 23.673], [0.945, 4.852, 23.308], [3.785, 10.109, 19.924], [6.557, 4.801, 18.147], [1.13, 3.974, 15.034], [4.946, 1.361, 21.736], [4.946, 8.355, 21.735], [7.35, 6.604, 23.729], [2.091, 6.605, 23.735], [6.297, 10.182, 19.894], [7.665, 8.354, 21.911], [10.193, 1.358, 21.717], [1.042, 3.064, 19.566], [9.027, 3.07, 20.087], [10.194, 8.358, 21.718], [3.904, 8.117, 17.951], [6.268, 6.648, 19.822], [6.202, 8.352, 23.313], [7.739, 6.552, 18.377], [7.349, 3.106, 23.731], [0.945, 8.355, 23.306], [3.752, 6.69, 20.105], [3.534, 10.108, 22.218], [4.905, 10.108, 23.69], [6.182, 7.381, 14.005], [2.09, 10.105, 23.739], [5.154, 8.454, 19.65], [9.073, 6.614, 20.068], [4.534, 1.363, 15.582], [6.632, 1.531, 17.935], [10.152, 6.606, 23.673], [4.905, 6.606, 23.695], [3.802, 2.962, 19.996], [5.156, 1.333, 19.556], [2.595, 5.908, 15.946], [2.596, 6.563, 18.389], [6.318, 3.076, 19.964], [10.405, 4.82, 19.574], [8.782, 3.105, 22.198], [10.494, 1.342, 19.658], [2.418, 1.357, 21.923], [10.193, 4.853, 21.72], [3.724, 4.908, 18.282], [2.42, 8.358, 21.925], [4.944, 4.859, 21.736], [1.209, 8.064, 17.8], [10.149, 10.11, 23.672], [7.664, 1.354, 21.92], [6.493, 8.46, 18.043], [10.094, 8.346, 16.07], [2.584, 9.718, 13.896], [4.017, 3.476, 15.848], [1.194, 1.268, 17.213], [3.994, 1.29, 17.65], [7.699, 4.038, 15.014], [8.02, 2.276, 14.073], [7.544, 2.637, 12.047], [8.9, 8.402, 14.426], [2.649, 3.063, 18.028], [10.1, 1.772, 15.033], [9.185, 8.199, 18.064], [8.146, 6.026, 14.639], [9.347, 1.827, 17.857], [2.551, 9.92, 17.71], [7.828, 10.171, 18.288], [7.255, 9.315, 13.454], [2.381, 10.111, 10.486], [5.452, 7.96, 16.21], [9.017, 4.862, 18.156], [3.844, 8.019, 13.147]]}, "structure_after_r2SCAN": {"cell_angstrom": [10.5, 10.5, 29.0], "elements": "O O O O O Si Si O O O O O O O Si O O Si O O O Si Si Si Si O O Si O O O Si O Si O O O O O O O Si O O O Si O Si O O Si Si O O Si O Si O O Si Si O O O Si O Si O O Si O Si Hf Hf Hf Hf Hf O O O O Hf O O Hf O Hf Hf Hf O O O O Hf O Hf O O O O O O O O O O O O O O O Hf Hf O Hf O Hf O O O Hf O Hf O O O O Hf O Hf O Hf Hf Hf O O O O O O O O O Hf Tb O O O O Tb O O Y O O Y O Tb Tb Tb O Tb O O", "tags": "11101111001111100001111010001011000001101101100001000001001011000110000121212121212221212211122211122221221121121221221211112211111121221221221111111111111111111111", "positions_angstrom": [[5.296, 6.06, 11.396], [10.167, 5.831, 15.114], [2.311, 4.579, 9.973], [6.349, 4.383, 5.739], [6.914, 9.007, 9.223], [3.854, 4.767, 15.054], [0.854, 4.899, 15.637], [4.814, 5.757, 15.82], [3.03, 7.819, 6.092], [0.044, 4.913, 8.47], [10.363, 0.31, 9.887], [9.732, 3.346, 12.534], [7.924, 10.066, 11.632], [7.938, 5.175, 11.43], [4.765, 6.475, 12.887], [4.617, 9.996, 6.26], [5.6, 1.878, 5.746], [1.66, 4.864, 8.526], [2.139, 3.711, 7.494], [0.834, 4.82, 17.28], [7.386, 7.659, 11.374], [2.654, 3.173, 10.715], [2.6, 9.87, 8.831], [7.954, 4.515, 6.004], [6.81, 6.206, 10.841], [3.749, 8.804, 8.44], [10.024, 2.492, 7.425], [2.183, 3.877, 5.873], [4.053, 2.53, 10.102], [4.959, 3.397, 7.819], [4.184, 5.067, 13.472], [8.57, 3.588, 11.392], [3.728, 3.622, 5.443], [8.817, 10.15, 6.14], [9.662, 0.844, 5.408], [1.021, 2.878, 5.278], [1.15, 9.013, 8.438], [8.978, 9.861, 15.733], [6.622, 6.373, 9.248], [2.187, 6.271, 7.931], [1.473, 2.158, 10.239], [9.818, 0.759, 15.976], [5.723, 0.973, 8.218], [9.378, 8.504, 9.869], [3.138, 0.869, 8.283], [6.803, 7.678, 8.29], [1.872, 5.429, 5.464], [10.202, 9.527, 8.922], [5.679, 7.827, 7.121], [2.651, 1.192, 14.307], [5.149, 3.364, 6.191], [10.038, 2.383, 5.797], [9.385, 9.998, 7.641], [8.171, 4.303, 7.619], [5.798, 0.552, 6.636], [2.446, 3.228, 12.303], [9.48, 3.697, 8.367], [8.848, 3.365, 5.257], [0.968, 0.542, 12.36], [4.233, 8.568, 6.926], [7.939, 8.95, 10.498], [9.067, 3.274, 9.87], [7.244, 10.468, 6.256], [8.555, 5.945, 5.487], [9.135, 7.288, 6.206], [6.214, 0.364, 14.303], [4.434, 1.963, 8.618], [8.223, 7.359, 7.565], [0.26, 7.228, 6.384], [1.817, 6.752, 6.419], [8.934, 8.699, 5.405], [1.137, 0.684, 10.77], [0.527, 1.098, 22.712], [4.846, 4.561, 19.071], [3.122, 2.848, 21.627], [-0.329, 8.047, 19.06], [8.37, 6.348, 21.604], [0.658, 9.85, 18.97], [2.005, 4.597, 21.332], [7.494, 6.781, 15.848], [7.25, 4.599, 21.32], [1.172, 2.275, 13.525], [4.492, 2.852, 23.101], [6.935, 9.843, 23.137], [5.787, 1.097, 22.724], [8.667, 9.977, 19.427], [3.123, 6.35, 21.625], [7.335, 3.022, 17.491], [8.368, 9.848, 21.603], [1.679, 2.846, 23.148], [3.905, 9.708, 15.414], [0.734, 6.264, 19.359], [1.038, 8.982, 15.062], [5.787, 4.598, 22.721], [9.737, 2.848, 23.079], [0.531, 4.596, 22.714], [3.387, 9.809, 19.404], [6.226, 4.672, 17.557], [0.967, 3.352, 15.224], [4.532, 1.104, 21.142], [4.532, 8.098, 21.14], [6.936, 6.348, 23.135], [1.678, 6.349, 23.141], [5.887, 10.004, 19.166], [7.251, 8.098, 21.316], [9.779, 1.102, 21.122], [0.613, 2.788, 18.965], [8.568, 2.821, 19.361], [9.78, 8.102, 21.124], [3.56, 7.833, 17.416], [5.895, 6.404, 19.296], [5.788, 8.096, 22.719], [7.385, 6.36, 17.857], [6.935, 2.849, 23.137], [0.531, 8.099, 22.712], [3.408, 6.434, 19.567], [3.12, 9.851, 21.624], [4.491, 9.851, 23.096], [6.167, 6.953, 13.647], [1.676, 9.849, 23.145], [4.79, 8.197, 19.078], [8.682, 6.348, 19.489], [4.622, 1.133, 15.49], [6.01, 1.299, 16.871], [9.738, 6.349, 23.078], [4.491, 6.35, 23.1], [3.397, 2.754, 19.477], [4.68, 1.114, 19.014], [2.346, 5.506, 15.349], [2.25, 6.302, 17.955], [5.946, 2.744, 19.053], [9.998, 4.556, 19.014], [8.368, 2.849, 21.604], [10.048, 1.062, 19.044], [2.004, 1.101, 21.329], [9.779, 4.597, 21.126], [3.378, 4.632, 17.732], [2.006, 8.102, 21.331], [4.53, 4.603, 21.141], [0.868, 7.734, 17.294], [9.735, 9.854, 23.078], [7.251, 1.098, 21.326], [6.168, 8.144, 17.494], [9.902, 7.952, 15.622], [2.471, 9.563, 13.621], [3.986, 3.191, 15.424], [0.683, 0.875, 16.842], [3.49, 1.06, 17.296], [7.541, 3.427, 15.324], [7.8, 1.914, 13.768], [7.296, 2.757, 11.893], [9.014, 7.747, 13.852], [2.186, 2.821, 17.44], [9.888, 1.401, 14.509], [8.864, 8.015, 17.536], [7.985, 5.442, 14.372], [8.826, 1.398, 17.179], [2.192, 9.646, 17.195], [7.436, 9.926, 17.622], [7.346, 8.917, 13.369], [2.374, 10.129, 10.436], [5.112, 7.763, 15.639], [8.702, 4.662, 17.508], [3.805, 7.758, 13.174]]}, "notes_on_the_results": {"known_limit": "Where our DFT code holds a lanthanide's 4f shell in the core, it uses pslibrary's PAW files with an added f projector. That projector was set by agreement with VASP, so a repeat in VASP isn't wholly independent. "}, "run_times": ["melt and quench of 2 cells with the learned potential PET-MAD, 64 runs (164 atoms): 2,499 to 4,549 s each on 4 vCPUs (AMD EPYC, Intel Xeon).", "r²SCAN relaxation in our DFT code, 127 runs (164 atoms): 147 to 1,082 s each on 16 vCPUs (AMD EPYC, Intel Xeon).", "HSE06 single point in our DFT code, 4 runs (164 atoms): 562 to 1,181 s each on 16 vCPUs (AMD EPYC, Intel Xeon)."]}